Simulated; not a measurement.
{"subject": "Diffusion of one Ti adatom on monolayer WSe₂ under 1.5% of biaxial tension", "series": ["Adatoms on monolayer WSe₂ under 1.5% of biaxial tension, in which the adatom changes", "Ti adatoms on monolayer WSe₂, under strain, in which the biaxial strain changes"], "substrate": "The cell has W₁₆Se₃₂ and one adatom, in 13.40 × 13.40 Å at 60°, and is 18.8 Å high. The sheet is free-standing, with no atom held, and its unstrained r²SCAN+rVV10 lattice constant is 3.299 Å. The clean slab was relaxed in each semilocal method, also from one random shake, which found nothing lower by over 0.02 eV.", "method": {"r²SCAN+rVV10": "Plane-wave PAW in the DFT code, with a cutoff of 450 eV (the middle of a smooth one), 2 × 2 k-points centred on Γ, Gaussian smearing of 0.01 eV extrapolated to zero, and a dipole correction. Spin is collinear, with a free moment. Each site and saddle is converged to 0.03 eV/Å on DFT's own forces, and each saddle's DFT curvature along its path is negative or nearly zero, unless a doubt says otherwise. Forces had an SCF tolerance of 1e-6 eV an atom, which is looser than the default. Each energy had the default, and the program's search for lower electronic states.", "rev-vdW-DF2": "Converged in the same way at its own lattice constant (+0.2%), with a cutoff of 420 eV. Its points began at r²SCAN+rVV10's, and it had no search of its own for other sites or paths.", "PBEsol": "Converged in the same way at its own lattice constant (-0.9%), with a cutoff of 420 eV. Its points began at r²SCAN+rVV10's, and it had no search of its own for other sites or paths.", "HSE06+D3(BJ)": "Single points on r²SCAN+rVV10's structures, at 420 eV, with the search for lower electronic states. D3 has its published weights, under which its coefficients can jump along a path, so the barriers are HSE06's without it. Only each route's highest saddle was repeated.", "search": "The learned potential PET-MAD-S v1.6.0 and then PET-OMat-S v1.0.0, corrected to this case's 23 r²SCAN+rVV10 points, proposed the structures. From 7 unlike places it found 2 sites and traced 2 paths between sites. Exchange with the surface's atoms isn't covered. Every energy here is DFT's, but which sites a saddle joins, and the stability of each point in other directions, rest on that corrected potential.", "left_out": "The energies have no zero-point or thermal part, and no spin–orbit coupling. The cell is neutral, and the surface has no defects but those named."}, "known_errors": ["Against 87 measured barriers on flat faces, mostly of metals, r²SCAN+rVV10's median error is 26% (0.08 eV), more often too high than too low, which misses our mark of 20%. Between cases that share an adatom or a substrate and differ by over 0.1 eV, it has the right order in 169 of 186 pairs, with a mean error of 47% of the mean difference. The measurements have errors too, and those of different laboratories sometimes differ severalfold. Only 9 of them aren't on metals (Ge(001), Si(001), TiO2(110), graphene), and there the median error is 31% (0.09 eV), or 26% in PBEsol.", "Against 26 measured adsorption energies of metal atoms, nearly all on metals, r²SCAN+rVV10's median error is 26% (0.53 eV; always guessing the measured median gives 15%), and it binds too strongly in 21. That misses our mark of 10%.", "A harder search from other starts, begun on another potential, was made for 10 random cases of this sort. It changed 1 of 8 barriers by over 0.03 eV (+0.03 eV), and 1 more had a value in only one of the searches. Rearranged structures are only met by chance, and it met one over 0.1 eV below the usual search's lowest in none of those cases. In one its lowest site was 0.4 eV (15%) higher.", "In 5 random cases on sheets, a wider cell changed barriers by a mean of 0.01 eV (2% of their mean size) and at most 0.02 eV, and adsorption energies by a mean of 0.03 eV (1% of their mean size) and at most 0.08 eV. In 1 case the larger cell gave no barrier."], "meanings": "An adsorption energy is from the clean slab and the free atom, and is negative where the atom binds. A barrier for hopping is the highest saddle on the lowest route that was found from the adatom's lowest site to a copy of it, less that site's energy. A structure counts as rearranged, and not as a site, if an atom of the slab has left its place, or if the adatom lies over 2 Å below where it would touch the slab from above (by covalent radii).", "energies_eV": {"barrier for hopping, in the easiest direction": {"r²SCAN+rVV10": 0.349, "HSE06": 0.276}, "adsorption energy": {"r²SCAN+rVV10": -1.601, "HSE06+D3(BJ)": -1.615}}, "agreement_between_methods": ["The barrier for hopping spans 0.342 eV among these 4 methods, or 80% of their mean size.", "The adsorption energy spans 0.557 eV among these 4 methods, or 31% of their mean size.", "They agree on the sign of each energy that more than one of them gives."], "rates_per_second": {"about": "At 25, 100, 250 and 400 °C, for crossing one copy of that saddle from the site that its barrier counts from, by transition-state theory with no tunnelling or recrossing. Every method takes r²SCAN+rVV10's prefactors, which treat the adatom alone, on a held slab, as a quantum harmonic oscillator. The prefactors haven't been checked against measurements, and an error of 0.1 eV in a barrier changes a rate 49-fold at 25 °C and 5.6-fold at 400 °C.", "hopping, in the easiest direction": {"prefactor": "1.8e13, 1.8e13, 1.8e13, 1.8e13 (from vibrations of 3.7, 4.5 and 5.0 THz at the site, and 1.2 and 4.1 THz across the saddle)", "r²SCAN+rVV10": "2.3e7, 3.5e8, 7.7e9, 4.3e10", "rev-vdW-DF2": "3.4e5, 1.2e7, 7.0e8, 6.7e9", "PBEsol": "6.5e2, 8.1e4, 2.0e7, 4.2e8", "HSE06": "3.9e8, 3.4e9, 3.9e10, 1.5e11", "fastest_over_slowest": "6.0e5, 4.2e4, 2.0e3, 3.6e2"}}, "routes_in_r²SCAN+rVV10": {"barrier for hopping, in the easiest direction": "Routes of this height span the whole plane. On the corrected potential one of them has 2 moves, of 1.9 and 2.0 Å, and advances by (1.7, 2.9) Å."}, "sites_and_saddles_in_r²SCAN+rVV10": {"lowest site": {"place": "the site above W", "nearest_neighbours_A": "1 Se at 2.54, 1 Se at 2.57, 1 Se at 2.58, 1 W at 3.23", "height_over_the_clean_slab's_outermost_atom_A": 1.64, "most_displaced_atom_of_the_slab": "Se, by 0.13 Å", "adatom's_Bader_charge_e": 0.84, "adatom's_Hirshfeld_moment_muB": 2.56, "cell's_moment_muB": 4.0, "highest_filled_and_lowest_empty_level_at_the_sampled_k_points_from_the_vacuum_eV": {"r²SCAN+rVV10": [-3.73, -3.39], "HSE06+D3(BJ)": [-3.63, -3.12]}, "atoms_around_the_adatom_A": "Ti 0.00 0.00 0.00; Se -1.71 1.01 -1.58; Se 0.08 -2.00 -1.61; Se 1.78 0.96 -1.61; W 0.04 -0.01 -3.23; Se -3.30 -1.96 -1.62; Se 0.05 3.87 -1.63"}, "saddle of the hop": {"energy_over_the_lowest_site_eV": 0.349, "place": "0.7 Å from a hexagon's centre", "nearest_neighbours_A": "1 Se at 2.69, 1 Se at 2.70", "height_over_the_clean_slab's_outermost_atom_A": 2.11, "most_displaced_atom_of_the_slab": "W, by 0.03 Å", "adatom's_Bader_charge_e": 0.58, "adatom's_Hirshfeld_moment_muB": 3.05, "cell's_moment_muB": 4.0, "highest_filled_and_lowest_empty_level_at_the_sampled_k_points_from_the_vacuum_eV": {"r²SCAN+rVV10": [-3.8, -3.43], "HSE06+D3(BJ)": [-3.71, -3.19]}, "adatom's_rough_share_of_the_motion_along_the_path": 0.97, "atoms_around_the_adatom_A": "Ti 0.00 0.00 0.00; Se -0.63 1.54 -2.12; Se 1.02 -1.33 -2.12; Se -2.29 -1.33 -2.09; Se 2.71 1.56 -2.10; W 1.05 0.60 -3.78"}, "other site 1": {"energy_over_the_lowest_site_eV": 0.308, "place": "a hexagon's centre", "nearest_neighbours_A": "3 Se at 2.79", "height_over_the_clean_slab's_outermost_atom_A": 2.04, "most_displaced_atom_of_the_slab": "Se, by 0.03 Å", "adatom's_Bader_charge_e": 0.61, "adatom's_Hirshfeld_moment_muB": 3.0, "cell's_moment_muB": 4.0, "highest_filled_and_lowest_empty_level_at_the_sampled_k_points_from_the_vacuum_eV": {"r²SCAN+rVV10": [-3.79, -3.41]}, "atoms_around_the_adatom_A": "Ti 0.00 0.00 0.00; Se 1.65 -0.94 -2.04; Se -1.65 -0.94 -2.04; Se 0.00 1.91 -2.04; W 0.00 -1.94 -3.71; W 1.69 0.98 -3.71; W -1.69 0.98 -3.71"}}, "clean_surface": {"band_edges_on_a_Γ_centred_3x3_mesh_from_the_vacuum_eV": {"r²SCAN+rVV10": [-5.41, -3.9], "HSE06+D3(BJ)": [-5.54, -3.71]}, "the_same_at_the_k_points_of_the_adatom's_runs,_which_can_miss_the_edges": {"r²SCAN+rVV10": [-5.55, -3.66], "HSE06+D3(BJ)": [-5.73, -3.45]}}, "free_atom": {"moment_muB": {"r²SCAN+rVV10": 4.0, "rev-vdW-DF2": 3.5, "PBEsol": 4.0, "HSE06+D3(BJ)": 2.0}, "note": "Each is that method's lowest state, while the real atom has 2 unpaired electrons (by ASE's table)."}, "run_times": ["r²SCAN+rVV10 scan of a sheet's lattice constant in the DFT code (3 atoms): 15 s on 8 vCPUs (AMD EPYC).", "r²SCAN+rVV10 relaxation of a clean slab (48 atoms): 191 s on 16 vCPUs (AMD EPYC).", "search for sites and paths on the learned potential PET-MAD-S v1.6.0 (49 atoms): 50 s on 8 vCPUs (Intel Xeon).", "r²SCAN+rVV10 single points that steer the search in the DFT code, 5 runs (49 atoms): 16 to 25 s each on one H100.", "search for sites and paths on the learned potential PET-OMat-S v1.0.0, corrected to the DFT points so far, 3 runs (49 atoms): 71 to 112 s each on 8 vCPUs (AMD EPYC, Intel Xeon).", "r²SCAN+rVV10 points that settle a minimum, and its search for lower states, in the DFT code, 2 runs (49 atoms): 33 to 70 s each on one H100.", "r²SCAN+rVV10 points that settle a saddle, and its search for lower states, in the DFT code (49 atoms): 48 s on one H100.", "r²SCAN+rVV10 single point of a clean slab, with the search for lower states, in the DFT code (48 atoms): 185 s on 16 vCPUs (AMD EPYC).", "r²SCAN+rVV10 states of a free atom in the DFT code (1 atoms): 146 s on 8 vCPUs (AMD EPYC).", "r²SCAN+rVV10 single point of a clean slab, for its band edges, in the DFT code (48 atoms): 9 s on one H200.", "r²SCAN+rVV10 single points for the adatom's vibrations in the DFT code, 2 runs (49 atoms): 29 to 49 s each on one H100.", "rev-vdW-DF2 scan of a sheet's lattice constant in the DFT code (3 atoms): 22 s on 8 vCPUs (AMD EPYC).", "rev-vdW-DF2 relaxation of a clean slab, 2 runs (48 atoms): 12 to 68 s each on 16 vCPUs (AMD EPYC).", "rev-vdW-DF2 single point of a clean slab, with the search for lower states, in the DFT code (48 atoms): 46 s on 16 vCPUs (AMD EPYC).", "rev-vdW-DF2 states of a free atom in the DFT code (1 atoms): 72 s on 8 vCPUs (AMD EPYC).", "rev-vdW-DF2 points that settle a minimum, and its search for lower states, in the DFT code (49 atoms): 62 s on one H100.", "rev-vdW-DF2 points that settle a saddle, and its search for lower states, in the DFT code (49 atoms): 38 s on one H100.", "PBEsol scan of a sheet's lattice constant in the DFT code (3 atoms): 18 s on 8 vCPUs (AMD EPYC).", "PBEsol relaxation of a clean slab, 2 runs (48 atoms): 9 to 96 s each on 16 vCPUs (AMD EPYC).", "PBEsol single point of a clean slab, with the search for lower states, in the DFT code (48 atoms): 49 s on 16 vCPUs (AMD EPYC).", "PBEsol states of a free atom in the DFT code (1 atoms): 24 s on 8 vCPUs (AMD EPYC).", "PBEsol points that settle a minimum, and its search for lower states, in the DFT code (49 atoms): 49 s on one H100.", "PBEsol points that settle a saddle, and its search for lower states, in the DFT code (49 atoms): 32 s on one H100.", "HSE06+D3(BJ) single point of a clean slab, with the search for lower states, in the DFT code (48 atoms): 47 s on one H200.", "HSE06+D3(BJ) states of a free atom in the DFT code (1 atoms): 34 s on 8 vCPUs (AMD EPYC).", "HSE06+D3(BJ) single point of a clean slab, for its band edges, in the DFT code (48 atoms): 10 s on one H200.", "HSE06+D3(BJ) single points, with the search for lower states, in the DFT code (49 atoms): 108 s on one H100."]}